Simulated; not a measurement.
{"formula": "ZnSeO3", "space_group": "Pnma", "property": "refractive index and optical absorption", "method": {"name": "r²SCAN by independent particles, moved to HSE06's gap, without excitons, local fields, phonons or spin–orbit coupling", "program": "dft", "known_error": "In our tests on 54 crystals with direct gaps over 1.2 eV, it missed the refractive index measured below the gap by 3% on average, while Abbe numbers were about a quarter too high, and absorption near the edge was often only half the measured."}, "notes": ["Local fields, which are strong in a molecule or a molecular ion, would lower the index most along its bonds, and can halve the birefringence.", "Coordinates of k are in the reciprocal axes of the conventional cell.", "The remaining notes are on the crystal's structure and ground state.", "A real form can lie above another if it is made at high pressure or temperature. DFT can also misrank two forms, as r²SCAN puts rutile above anatase, and hcp Co above bcc.", "The gap in r²SCAN is typically 20 to 30% too narrow, by our tests."], "caution": "The crystal's structure or ground state is in some doubt; see the notes after the results.", "values": {"refractive_index_at_long_wavelengths": 2.03, "electronic_permittivity": 4.11, "refractive_index_at_589_nm": 2.07, "refractive_index_at_589_nm_by_polarisation": {"along a": 1.97, "along b": 2.13, "along c": 2.11}, "birefringence_at_long_wavelengths": 0.151, "birefringence_at_589_nm": 0.161, "abbe_number": 36, "onset_of_direct_absorption_at_1_per_μm_eV": 5.52, "onset_above_band_gap_eV": 0.34, "onset_of_direct_absorption_at_10_per_μm_eV": 5.82, "direct_absorption_at_589_nm_per_μm": 0, "efficiency_of_an_ideal_solar_cell_0.5_μm_thick_by_direct_absorption_percent": 0.0}, "structure": {"cell": {"a": 5.929, "b": 7.661, "c": 5.046}, "sites": [["Zn", "4a", 0, 0, 0], ["Se", "4c", 0.0271, 0.25, 0.484], ["O", "4c", 0.0743, 0.25, 0.8203], ["O", "8d", 0.1878, 0.0777, 0.3679]], "relaxed_in": "r²SCAN", "starting_structure": "a calculated one from the Materials Project"}, "ground_state": {"method": "r²SCAN", "program": "dft", "energy_above_hull_meV_per_atom": 44, "magnetic_order": "none"}, "notes_on_the_results": {"notes": ["Every transition is moved up by 0.99 eV, which makes the least direct gap 5.39 eV, as in HSE06. The band gap in HSE06 is 5.18 eV, and without phonons nothing is absorbed between the two.", "The transition across r²SCAN's least direct gap, at a point near k = (0.2, 0, 0), is weak: its Kane energy 2|p|²/m is 0.16 eV, as a mean over polarisations (0.00 along a, 0.00 along b and 0.49 along c). The first transition at that point whose mean Kane energy is 1 eV or more lies 0.47 eV higher.", "The polarisations' onsets lie close together: their spread, from where one reaches 1 per μm to where all do, is 0.03 eV.", "Up to 12 eV, the mean ε₂, smoothed, has peaks of 6.3 at 6.7 eV and 5.3 at 8.0 eV.", "The onsets share the error of HSE06's gap. In our tests on crystals other than halides to which it gave 4 to 6 eV, HSE06 missed 14 measured band gaps by 0.4 eV on average, nearly always too narrow, and 28 edges of absorption by as much, either way.", "The remaining notes are on the crystal's structure and ground state.", "The crystal lies 44 meV per atom above another structure of this formula, a measured one (COD 9017370) in space group Pbca."]}, "run_times": {"this_property": ["HSE06 single point with band energies (20 atoms, 24 k-points, bands at 7 k-points): 28 s on 16 vCPUs (AMD EPYC).", "r²SCAN single point with independent-particle optics, 2 runs (20 atoms, 72 k-points): 18 s (1 k-point for the optics, 33 empty bands) and 4.6 min (54 empty bands) on 4 vCPUs (AMD EPYC).", "Together these used 27 vCPU-minutes."]}}